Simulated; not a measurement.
{"formula": "MnCo3Al2", "space_group": "P-3m1", "property": "surface energy and work function", "of": {"face": "(1 0 -1 1)", "terminations": ["Mn2Al, with 3 Co at 0.82 Å beneath it as cut", "3 Co, with 3 Al at 0.82 Å beneath it as cut"]}, "method": {"name": "r²SCAN on a slab", "program": "dft", "known_error": "In our r²SCAN tests on four faces of Fe and Ni, work functions were 0.25 to 1.0 eV too low, and Fe's mean surface energy matched measurement; other magnets' are untested."}, "notes": ["The slab was started in the crystal's magnetic order, and no other was tried at the face.", "The surface stress is rough: in our test on one face of a metal, it went from 0.8 to 1.9 N/m with the mesh and the thickness.", "The moments are sizes, for each element's outermost atoms, however deep those lie. Each is within a sphere whose radius is about 0.4 of its atom's shortest bond, so a change in that bond at the face changes the value by that alone.", "The slab's two sides differ, so its energy and stress are their means, and any pair of numbers is in the order of the terminations.", "The slab is bare and stoichiometric. A learned potential (PET-OMat) chose its cut and starting positions, from which r²SCAN relaxed it, with its middle held. A reconstruction may have been missed, and no other thickness was tried.", "The remaining notes are on the crystal's structure and ground state.", "r²SCAN puts the magnetic metals Cr, Fe and Co too low in energy beside many of their compounds, so one that has been made can seem unstable, most of all where that element is among its competing phases.", "r²SCAN can give a metal moments that are too large, or that the real one lacks, and can choose the wrong order."], "structure": {"cell": {"a": 4.008, "c": 9.849}, "sites": [["Mn", "2d", "1/3", "2/3", 0.1644], ["Co", "2c", 0, 0, 0.2531], ["Co", "2d", "1/3", "2/3", 0.4178], ["Co", "2d", "1/3", "2/3", 0.9161], ["Al", "1a", 0, 0, 0], ["Al", "1b", 0, 0, 0.5], ["Al", "2d", "1/3", "2/3", 0.6702]], "relaxed_in": "r²SCAN", "starting_structure": "a guess, made by putting other elements into another crystal's structure, and relaxing or resizing it with learned potentials", "slab": {"atoms": 96, "thickness_A": 13.1, "surface_cell": {"a": 4.01, "b": 20.88, "gamma": 90.0}}}, "values": {"mean_surface_energy_J_per_m2": 2.76, "work_function_eV": [4.11, 4.1], "mean_tensile_surface_stress_averaged_over_directions_N_per_m": 0.1, "outer_atoms_move_out_from_slab_middle_A": [{"Mn": 0.05, "Al": -0.03}, {"Co": -0.11}], "moment_within_spheres_of_topmost_atoms_μB": [{"Mn": 3.87, "Co": {"least": 0.75, "greatest": 1.44}}, {"Mn": 3.17, "Co": 1.8}], "their_moment_within_spheres_in_the_crystal_μB": [{"Mn": 3.07, "Co": {"least": 0.34, "greatest": 1.01}}, {"Mn": 3.07, "Co": {"least": 0.34, "greatest": 1.01}}]}, "ground_state": {"method": "r²SCAN", "program": "dft", "energy_above_hull_meV_per_atom": 6, "magnetic_order": "antiferromagnetic"}, "notes_on_the_results": {"notes": ["The cut breaks 23.9 Co–Al (2.43 to 2.47 Å), 21.5 Co–Co (2.82 to 2.85 Å), 19.1 Mn–Co (2.45 to 2.50 Å), 14.3 Mn–Al (2.82 to 2.83 Å) and 7.2 Al–Al (2.86 Å) bonds per nm², for the two new faces together.", "Another cut of this face gives 2.68 J/m², as the mean of its two sides.", "Another cut of this face gives 2.78 J/m²."]}, "run_times": {"this_property": ["The learned potential PET-OMat, first guess at the structure, which DFT may not use (24 atoms): 8 s on 4 vCPUs (AMD EPYC).", "The learned potential PET-OMat, screening and relaxations of candidate slabs, 3 runs (at most 96 atoms): from 47 s (1 face) to 2.1 min (6 faces) on 16 vCPUs (AMD EPYC), summing to 4.0 min.", "r²SCAN relaxation in a fixed cell, 6 runs (spin-polarised, cell with vacuum): from 65 s (24 atoms, 81 k-points, 7 steps) to 25 min (96 atoms, 18 k-points, 7 steps) on 16 vCPUs, summing to 59 min.", "r²SCAN single point, 10 runs (spin-polarised): from 50 s (24 atoms, 784 k-points) to 21 min (96 atoms, 42 k-points, cell with vacuum) on 16 vCPUs (Intel Xeon), summing to 73 min.", "Together these used 36 vCPU-hours.", "These runs were for 6 cuts of its faces together."]}}